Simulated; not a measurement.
{"formula": "ReOCl4", "space_group": "P2_1/c", "property": "Bader charges", "method": {"name": "r²SCAN+rVV10, with Bader's analysis of the density", "program": "our DFT code", "known_error": "In our tests on over 100 crystals, our DFT code's and VASP's mean charges of an element differed by 0.01 e in the median, and by about 0.3 e at most, in perchlorates, where our DFT code's match a calculation with all the electrons."}, "notes": ["A Bader charge is not an oxidation state: in a salt it's usually smaller, and in an alloy it also counts how the atoms share the space.", "Our own script averages the atoms' charges, and gives any maximum of the density on a bond between two like atoms of a non-metal or metalloid to those atoms.", "The values leave out spin–orbit coupling.", "The remaining notes are on the crystal's structure and ground state.", "r²SCAN+rVV10 can choose the wrong magnetic order, or give one to a crystal that really has none."], "caution": "The crystal's structure or ground state is in some doubt; see the notes after the results.", "values": {"mean_charges_e": {"Re": 2.28, "O": -0.65, "Cl": -0.41}, "mean_basin_volumes_Å3": {"Re": 12.4, "O": 17.2, "Cl": 28.1}}, "structure": {"cell": {"a": 12.229, "b": 5.616, "c": 18.131, "beta": 114.05}, "sites": [["Re", "4e", 0.0933, 0.0978, 0.4184], ["Re", "4e", 0.4068, -0.0073, 0.8319], ["O", "4e", 0.1809, 0.2163, 0.8966], ["O", "4e", 0.3219, 0.691, 0.3571], ["Cl", "4e", 0.0368, 0.6795, 0.8187], ["Cl", "4e", 0.0926, 0.7442, 0.6459], ["Cl", "4e", 0.0916, 0.2513, 0.5351], ["Cl", "4e", 0.2195, 0.684, 0.9979], ["Cl", "4e", 0.2792, 0.2272, 0.2522], ["Cl", "4e", 0.4027, 0.6657, 0.2145], ["Cl", "4e", 0.4058, 0.1591, 0.106], ["Cl", "4e", 0.4659, 0.2244, 0.4302]], "relaxed_in": "r²SCAN+rVV10", "starting_structure": "a measured one from the Crystallography Open Database"}, "ground_state": {"method": "r²SCAN+rVV10", "program": "our DFT code", "energy_above_hull_meV_per_atom": 0, "magnetic_order": "antiferromagnetic"}, "notes_on_the_results": {"notes": ["The remaining notes are on the crystal's structure and ground state.", "Its volume ends 6% smaller than in the measured structure from which it began. The calculation leaves out thermal and zero-point expansion.", "Where a spin is spread over several atoms, as here, the gap in r²SCAN+rVV10 was typically about half of HSE06's in our tests."]}, "run_times": {"this_property": ["Our DFT code, r²SCAN+rVV10 single point with Bader charges (48 atoms, 36 k-points, spin-polarised): 6.1 min on 16 vCPUs (Intel Xeon)."]}}